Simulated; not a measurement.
{"formula": "CaSc2O4", "space_group": "Cmcm", "property": "Seebeck coefficient against doping and temperature", "of": {"carriers": "electrons"}, "method": {"name": "Boltzmann equation at a constant relaxation time, on HSE06's bands with spin–orbit coupling, as our own script fitted them to its levels and r²SCAN's", "program": "The DFT code and BoltzTraP2 26.3.1", "known_error": "In our only tests with gaps over 1 eV in r²SCAN, on three oxides and TiCoSb, whose gaps reach 2.2 eV, it fell short of all 14 measured coefficients, typically by a third. Our checks add no k-points between the lines that a note describes, so a value can occasionally be off by several times what they show, above all where many bands cross near an edge, as in a supercell."}, "notes": ["Each mass is that of one parabolic band with as many electrons and the same conductivity or Seebeck coefficient.", "The values without an axis are for grains of all orientations side by side.", "While one sign of carrier conducts, the coefficient depends on how the relaxation time changes with energy, and not on its length. The second set of values has scattering in proportion to the density of states, which in doped crystals missed measurements by more, nearly always falling short, and sometimes had the wrong sign.", "The highest power factor is sought among the dopings of 10¹⁷ to 10²¹ per cm³ that give the coefficient the carriers' own sign, and leave the Fermi level within 0.5 eV of the gap.", "Doping only moves the Fermi level in the static crystal's bands, which is crude at 10²¹ per cm³. Phonon drag and polarons are left out, and whether the crystal can be so doped or so heated isn't calculated.", "The remaining notes are on the crystal's structure and ground state.", "The gap in r²SCAN is typically 20 to 30% too narrow, by our tests."], "structure": {"cell": {"a": 3.111, "b": 10.277, "c": 10.363}, "sites": [["Ca", "4c", 0, 0.1121, 0.25], ["Sc", "8f", 0, 0.3663, 0.0724], ["O", "4a", 0, 0, 0], ["O", "4c", 0, 0.4505, 0.25], ["O", "8f", 0, 0.2657, 0.61]], "relaxed_in": "r²SCAN", "starting_structure": "a calculated one from the Alexandria database"}, "values": {"net_doping_per_cm3": [1e+18, 1e+19, 1e+20, 1e+21], "seebeck_coefficient_microvolt_per_K": {"300 K": [-482, -287, -116, -30], "600 K": [-574, -376, -189, -59], "900 K": [-628, -430, -238, -85]}, "seebeck_coefficient_with_scattering_by_density_of_states_microvolt_per_K": {"300 K": [-436, -243, -83, -10], "600 K": [-525, -328, -145, -26], "900 K": [-576, -378, -188, -46]}, "seebeck_coefficient_by_axis_microvolt_per_K": {"a": {"300 K": [-483, -287, -116, -32], "600 K": [-575, -378, -191, -64], "900 K": [-632, -434, -242, -92]}, "b": {"300 K": [-482, -287, -116, -30], "600 K": [-574, -377, -189, -58], "900 K": [-628, -430, -238, -83]}, "c": {"300 K": [-480, -285, -113, null], "600 K": [-567, -370, -181, null], "900 K": [-614, -416, -223, null]}}, "conductivity_over_relaxation_time_1e18_per_ohm_m_s": {"300 K": [0.034, 0.34, 3.3, 30], "600 K": [0.033, 0.33, 3.3, 29], "900 K": [0.032, 0.32, 3.2, 28]}, "conductivity_over_relaxation_time_by_axis_1e18_per_ohm_m_s": {"a": {"300 K": [0.054, 0.54, 5.3, 49], "600 K": [0.053, 0.53, 5.2, 49], "900 K": [0.052, 0.52, 5.2, 49]}, "b": {"300 K": [0.032, 0.32, 3.2, 28], "600 K": [0.032, 0.32, 3.1, 28], "900 K": [0.031, 0.31, 3.0, 27]}, "c": {"300 K": [0.016, 0.16, 1.5, null], "600 K": [0.015, 0.15, 1.4, null], "900 K": [0.014, 0.14, 1.3, null]}}, "fermi_level_above_the_conduction_band_bottom_eV": {"300 K": [-0.08, -0.02, 0.08, 0.36], "600 K": [-0.21, -0.09, 0.05, 0.35], "900 K": [-0.37, -0.19, 0.01, 0.34]}, "conductivity_mass_in_electron_masses": {"300 K": [0.83, 0.83, 0.84, 0.95], "600 K": [0.85, 0.85, 0.86, 0.97], "900 K": [0.88, 0.88, 0.89, 0.99]}, "seebeck_mass_in_electron_masses": {"300 K": [0.92, 0.92, 0.93, 1.0], "600 K": [0.93, 0.93, 0.94, 1.0], "900 K": [0.95, 0.95, 0.95, 0.99]}, "highest_power_factor_over_relaxation_time_1e10_W_per_m_K2_s": {"300 K": 4.5, "600 K": 13, "900 K": 23}, "doping_at_that_power_factor_per_cm3": {"300 K": 8e+19, "600 K": 2e+20, "900 K": 4e+20}, "seebeck_coefficient_at_that_power_factor_microvolt_per_K": {"300 K": -130, "600 K": -133, "900 K": -135}, "gap_of_these_bands_eV": 4.48}, "ground_state": {"method": "r²SCAN", "program": "dft", "energy_above_hull_meV_per_atom": 16, "magnetic_order": "none"}, "notes_on_the_results": {"notes": ["The bands are r²SCAN's, corrected by a fit to HSE06's own levels at 42 k-points. Near the edges the fit misses a point that is left out of it by about 2 meV, on average.", "The bands have a gap of 4.48 eV, against a gap of 3.31 eV in r²SCAN with spin–orbit coupling.", "Within 0.3 eV of their bottom, the conduction bands have minima at the zone-boundary point k = (0, 1, 0) (one valley). Here k is in the reciprocal axes of the conventional cell. Valleys with a barrier of under 15 meV between them count as one. Where two bands cross, the interpolation can make the crossing look like a valley.", "The sums count the calculated bands' states within 1.2 eV of the band edges, with BoltzTraP2's limit on the Fermi function's argument (fd._FD_XMAX) set to 60. For the second set, our script finds the mean squared velocity at each energy in bins of 0.005 meV, on up to eight randomly shifted k-meshes.", "BoltzTraP2 interpolated the bands from 627 k-points that symmetry leaves distinct, and misses further points near the edges by about 1 meV. The crystal's lattice planes lie up to 10.4 Å apart, so each k-point near a band edge was put on a line of 12 across the zone, at right angles to those planes. As a check, the sums were repeated with lines of half as many, and with a Fourier series that is smoother from one line to the next, each time with other random shifts. That changes the given tables of Seebeck coefficients and conductivities by 5% or less, with a coefficient's size taken as at least 86 μV/K and at most 500. Any that it changes by over 5%, or doesn't give, is null, as is an axis's coefficient wherever its conductivity is. So is any mass or power factor that rests on one, or itself changes by over 10%, or whose best doping isn't settled.", "The remaining notes are on the crystal's structure and ground state.", "The crystal lies 16 meV per atom above another structure of this formula, a measured one (COD 1528585) in space group Pnma."]}, "run_times": {"this_property": ["r²SCAN+SOC single point with band energies, 5 runs (14 atoms, 80 k-points): from 9 s (bands at 11 k-points) to 21 s (bands at 79 k-points) on 16 vCPUs (AMD EPYC), summing to 86 s.", "Gaussian-process model of a hybrid's correction to the bands, 3 runs: 2 to 3 s each on 4 vCPUs (AMD EPYC), summing to 8 s.", "HSE06+SOC single point with band energies, 2 runs (14 atoms, 24 k-points, light settings): 43 s (bands at 13 k-points) and 62 s (bands at 18 k-points) on 16 vCPUs (AMD EPYC).", "r²SCAN+SOC single point with band energies, 3 runs (14 atoms, 80 k-points): from 82 s (bands at 128 k-points) to 2.3 min (bands at 127 k-points) on 16 vCPUs (Intel Xeon), summing to 5.3 min.", "BoltzTraP2, band interpolation and Boltzmann transport, 3 runs (14 atoms, 11 bands): from 15 s to 21 s (both of those: 627 irreducible k-points) on 4 vCPUs (AMD EPYC), summing to 54 s.", "BoltzTraP2, band interpolation and search for valleys (14 atoms, 11 bands, 251 irreducible k-points): 3 s on 4 vCPUs (AMD EPYC).", "Together these used 2.3 vCPU-hours."]}}